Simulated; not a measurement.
{"formula": "Cu6SnWSe8", "space_group": "F-43m", "property": "infrared spectrum", "method": {"name": "r²SCAN, from the harmonic vibrations at Γ and the Born charges", "program": "dft", "known_error": "In our tests of r²SCAN on 200 measured infrared and Raman lines of 41 crystals, half of the frequencies were within 1.6% and nine in ten within 7%, soft ones worst, but no intensity was compared with a measurement."}, "notes": ["By symmetry, the optical modes are 3A1 + 3E, seen in Raman spectra alone; 8T2, seen in both Raman and infrared spectra; and 4T1, seen in neither.", "Only a few kinds of bond are examined in naming a mode's motion, so it may also stretch others.", "The lines are at their harmonic, transverse frequencies. Stability away from Γ wasn't calculated. Intensities are areas, averaged over directions and for a mole of the formula as it's written. A relative one has the largest as 100, and is null where symmetry forbids the line. Only the main shares of the kinetic energy are given.", "The values leave out spin–orbit coupling.", "The remaining notes are on the crystal's structure and ground state.", "r²SCAN puts Cu's and Ag's filled d levels too high, so such a compound's gap is typically 0.6 to 1.1 eV too narrow, and can close."], "caution": "The crystal's structure or ground state is in some doubt; see the notes after the results.", "structure": {"cell": {"a": 11.293}, "sites": [["Cu", "24f", 0.2468, 0, 0], ["Sn", "4c", 0.25, 0.25, 0.25], ["W", "4a", 0, 0, 0], ["Se", "16e", 0.3816, 0.3816, 0.3816], ["Se", "16e", 0.8775, 0.8775, 0.8775]], "relaxed_in": "r²SCAN", "starting_structure": "a calculated one from the Open Quantum Materials Database"}, "values": {"infrared_active_lines": 8, "strongest_line_cm-1": 223, "its_intensity_km_per_mol": 405, "total_intensity_km_per_mol": 916, "highest_polar_longitudinal_frequency_cm-1": 288, "lines": [{"frequency_cm-1": 45, "symmetry": "T1", "relative_intensity": null, "raman_active": false, "kinetic_energy": "Cu 55%, Se 45%"}, {"frequency_cm-1": 58, "symmetry": "T2", "relative_intensity": 0, "raman_active": true, "kinetic_energy": "Se 40%, Sn 34%, Cu 16%"}, {"frequency_cm-1": 70, "symmetry": "T1", "relative_intensity": null, "raman_active": false, "kinetic_energy": "Cu 62%, Se 38%"}, {"frequency_cm-1": 85, "symmetry": "E", "relative_intensity": null, "raman_active": true, "kinetic_energy": "Se 55%, Cu 45%"}, {"frequency_cm-1": 107, "symmetry": "T2", "relative_intensity": 26, "raman_active": true, "kinetic_energy": "Se 41%, Cu 39%, W 16%"}, {"frequency_cm-1": 136, "symmetry": "T2", "relative_intensity": 0, "raman_active": true, "kinetic_energy": "Cu 58%, W 26%, Se 16%"}, {"frequency_cm-1": 148, "symmetry": "T2", "relative_intensity": 18, "raman_active": true, "kinetic_energy": "Cu 87%", "motion": "stretches Cu–Se"}, {"frequency_cm-1": 161, "symmetry": "A1", "relative_intensity": null, "raman_active": true, "kinetic_energy": "Cu 93%"}, {"frequency_cm-1": 178, "symmetry": "E", "relative_intensity": null, "raman_active": true, "kinetic_energy": "Se 100%"}, {"frequency_cm-1": 184, "symmetry": "T1", "relative_intensity": null, "raman_active": false, "kinetic_energy": "Se 64%, Cu 36%", "motion": "stretches Cu–Se"}, {"frequency_cm-1": 186, "symmetry": "T2", "relative_intensity": 33, "raman_active": true, "kinetic_energy": "Se 84%", "motion": "stretches Cu–Se"}, {"frequency_cm-1": 189, "symmetry": "T1", "relative_intensity": null, "raman_active": false, "kinetic_energy": "Se 53%, Cu 47%", "motion": "stretches Cu–Se"}, {"frequency_cm-1": 195, "symmetry": "T2", "relative_intensity": 38, "raman_active": true, "kinetic_energy": "Cu 52%, Se 47%", "motion": "stretches Cu–Se"}, {"frequency_cm-1": 195, "symmetry": "E", "relative_intensity": null, "raman_active": true, "kinetic_energy": "Cu 55%, Se 45%", "motion": "stretches Cu–Se"}, {"frequency_cm-1": 200, "symmetry": "A1", "relative_intensity": null, "raman_active": true, "kinetic_energy": "Se 98%"}, {"frequency_cm-1": 223, "symmetry": "T2", "relative_intensity": 100, "raman_active": true, "kinetic_energy": "Se 54%, Sn 46%"}, {"frequency_cm-1": 261, "symmetry": "A1", "relative_intensity": null, "raman_active": true, "kinetic_energy": "Se 95%", "motion": "stretches W–Se"}, {"frequency_cm-1": 288, "symmetry": "T2", "relative_intensity": 12, "raman_active": true, "kinetic_energy": "Se 60%, W 34%", "motion": "stretches W–Se"}]}, "ground_state": {"method": "r²SCAN", "program": "dft", "energy_above_hull_meV_per_atom": 0, "magnetic_order": "none"}, "notes_on_the_results": {"notes": ["The Born charges, as means over directions and each element's atoms, are 0.78 for Cu, 2.60 for Sn, 0.10 for W and −0.92 for Se. A line's dipole needn't follow from the mean Born charges, since their principal values run from 0.15 to 1.41 for Cu and from −2.69 to 0.10 for Se. A flat surface's strongest phonon polariton, at which the permittivity is −1, lies at 227 cm⁻¹.", "The remaining notes are on the crystal's structure and ground state.", "The ground state's band edges weren't searched for again with spin–orbit coupling, so its gap with that may be too wide."]}, "run_times": {"this_property": ["r²SCAN DFPT Γ-point phonons, permittivity and Born charges with their ground state (16 atoms, 5×5×5 k-mesh, further k-points of its own for the field's response): 3.0 min on 16 vCPUs (AMD EPYC)."]}}